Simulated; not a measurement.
{"formula": "C17H15ClO2", "space_group": "P2_1", "property": "relaxed structure and formation energy", "method": {"name": "r²SCAN+rVV10", "program": "dft", "known_error": "On molecular and organic crystals with hydrogen in our tests, none with a Hubbard U, it put 14 formation energies 0.1 eV per atom below their measured enthalpies, and made volumes 5% too small, on average. Its competing phases and elements may have used any of our builds. Put on one zero, their energies agreed within 0.13 meV per atom in nine of ten, but about one magnetic run in fifty ended in another state."}, "notes": ["The hull is built from a list of measured and predicted phases of these elements, in the same method. Most of those were relaxed by a learned potential and then loosely by DFT, which in a few left the potential's cell as it was.", "The formation energy leaves out zero-point energy, which matters with so much hydrogen.", "The cohesive energy is relative to free atoms, and not to free molecules.", "An organic compound can lie far above the hull and still keep, since its bonds change only over high barriers.", "The groups are judged by their atoms' distances, and leave out bonds to metals.", "A label such as C1 counts that element's sites, in the structure's order.", "The formation energy is relative to graphite, H₂ molecules, O₂ molecules and Cl₂ molecules.", "Our list of phases has no other structure of this formula, so none was compared.", "In a crystal of molecules, the gap in r²SCAN+rVV10 was typically 35 to 45% narrower than by G₀W₀ in our tests."], "structure": {"cell": {"a": 3.848, "b": 9.964, "c": 17.113, "beta": 91.04}, "sites": [["C", "2a", -0.0102, -0.0086, 0.1077], ["C", "2a", 0.0958, 0.5885, 0.8366], ["C", "2a", 0.1009, 0.5124, 0.9699], ["C", "2a", 0.0895, 0.3432, 0.345], ["C", "2a", 0.1845, 0.393, 0.418], ["C", "2a", 0.1691, 0.4172, 0.2792], ["C", "2a", 0.1923, 0.9677, 0.2673], ["C", "2a", 0.2875, 0.7019, 0.8596], ["C", "2a", 0.2873, 0.6265, -0.0055], ["C", "2a", 0.3056, 0.5811, 0.1387], ["C", "2a", 0.3193, 1, 0.3489], ["C", "2a", 0.3558, 0.5153, 0.4264], ["C", "2a", 0.3401, 0.5404, 0.2854], ["C", "2a", 0.3811, 0.7198, 0.9369], ["C", "2a", 0.3956, 0.6506, 0.0744], ["C", "2a", 0.4317, 0.588, 0.3599], ["C", "2a", 0.438, 0.6215, 0.216], ["H", "2a", 0.0435, 0.7481, 0.6606], ["H", "2a", 0.0242, 0.4378, 0.0124], ["H", "2a", 0.0243, 0.8792, 0.2654], ["H", "2a", 0.1285, 0.9013, 0.1248], ["H", "2a", 0.1037, 0.0177, 0.3881], ["H", "2a", 0.0977, 0.3759, 0.2228], ["H", "2a", 0.1244, 0.4981, 0.134], ["H", "2a", 0.3659, 0.7727, 0.8151], ["H", "2a", 0.4098, 0.9503, 0.2286], ["H", "2a", 0.4295, 0.5522, 0.4839], ["H", "2a", 0.4299, 0.2354, 0.9161], ["H", "2a", 0.4315, 0.1827, 0.6355], ["H", "2a", 0.4699, 0.9155, 0.3718], ["H", "2a", 0.4862, 0.0886, 0.3488], ["H", "2a", 0.4675, 0.3072, 0.0459], ["O", "2a", -0.0048, 0.0823, 0.2394], ["O", "2a", 0.371, 0.22, 0.7753], ["Cl", "2a", 0.0818, 0.2988, 0.4997]], "relaxed_in": "r²SCAN+rVV10", "before_relaxation": {"source": "a measured one from the Crystallography Open Database", "space_group": "P2_1", "cell": {"a": 3.948, "b": 10.123, "c": 17.255, "beta": 91.82}, "sites": [["C", "2a", 0.0019, 0, 0.0998], ["C", "2a", 0.0762, 0.5941, 0.8441], ["C", "2a", 0.0991, 0.5199, 0.9761], ["C", "2a", 0.1056, 0.3449, 0.3457], ["C", "2a", 0.1884, 0.3932, 0.4183], ["C", "2a", 0.1905, 0.4178, 0.2811], ["C", "2a", 0.2087, 0.9719, 0.2581], ["C", "2a", 0.2671, 0.7056, 0.8666], ["C", "2a", 0.2873, 0.6315, 0.0001], ["C", "2a", 0.3162, 0.5862, 0.1432], ["C", "2a", 0.3211, 0.9961, 0.341], ["C", "2a", 0.3538, 0.5135, 0.4285], ["C", "2a", 0.3542, 0.54, 0.289], ["C", "2a", 0.3713, 0.7227, 0.943], ["C", "2a", 0.4052, 0.6534, 0.0802], ["C", "2a", 0.4365, 0.5852, 0.3636], ["C", "2a", 0.453, 0.6214, 0.221], ["H", "2a", 0.0058, 0.7644, 0.6601], ["H", "2a", 0.0413, 0.4574, 0.013], ["H", "2a", 0.0666, 0.8939, 0.2545], ["H", "2a", 0.1218, 0.9242, 0.1139], ["H", "2a", 0.1259, 0.0072, 0.3721], ["H", "2a", 0.138, 0.385, 0.2318], ["H", "2a", 0.1652, 0.5161, 0.1378], ["H", "2a", 0.3235, 0.7682, 0.8298], ["H", "2a", 0.4039, 0.9583, 0.2263], ["H", "2a", 0.4078, 0.5451, 0.478], ["H", "2a", 0.4404, 0.2218, 0.9117], ["H", "2a", 0.4507, 0.1654, 0.6302], ["H", "2a", 0.4514, 0.922, 0.3598], ["H", "2a", 0.4578, 0.0745, 0.3439], ["H", "2a", 0.4998, 0.2964, 0.0433], ["O", "2a", 0.0196, 0.0874, 0.2315], ["O", "2a", 0.3557, 0.2157, 0.769], ["Cl", "2a", 0.0798, 0.3014, 0.499]]}}, "values": {"formation_energy_eV_per_atom": -0.123, "energy_above_hull_meV_per_atom": 201, "cohesive_energy_eV_per_atom": 5.07, "band_gap_eV": 2.08, "gap_is_direct": true, "least_direct_gap_eV": 2.08, "density_g_per_cm3": 1.45, "volume_Å3_per_atom": 9.37, "magnetic_order": "none", "covalent_groups_of_non_metals_per_formula_unit": {"C17H15ClO2": 1}, "dimensions_of_bonding": 0, "is_polar": true, "nearest_neighbours_Å": {"C–H": 1.08, "C–O": 1.23, "C–C": 1.35, "C–Cl": 1.74}, "neighbours": {"C1, C3, C4, C6, C8, C10, C12, C14, C15 and C16": "1 H at 1.08 to 1.09 Å and 2 C at 1.35 to 1.46 Å (C–C–C 119 to 128°)", "C2 and C17": "1 O at 1.23 to 1.34 Å and 2 C at 1.40 to 1.49 Å", "C5": "2 C at 1.39 Å (122° apart) and 1 Cl at 1.74 Å", "C7": "2 H at 1.09 Å (108° apart), 1 O at 1.45 Å and 1 C at 1.51 Å (O–C–C 107°)", "C9 and C13": "3 C at 1.40 to 1.49 Å", "C11": "3 H at 1.09 Å and 1 C at 1.51 Å", "H1, H2, H3, H4, H5, H6, H7, H8, H9, H10, H11, H12, H13, H14 and H15": "1 C at 1.08 to 1.09 Å", "O1": "2 C at 1.34 and 1.45 Å (119° apart)", "O2": "1 C at 1.23 Å", "Cl": "1 C at 1.74 Å"}, "lowest_mixture_of_other_formulas": [{"formula": "C", "share_of_atoms": 0.414}, {"formula": "CH4", "space_group": "I-43m", "share_of_atoms": 0.357, "formation_energy_eV_per_atom": -0.258, "structure_is_from": "the Materials Project"}, {"formula": "(H3O)Cl·2H2O", "space_group": "Cc", "share_of_atoms": 0.157, "formation_energy_eV_per_atom": -1.036, "structure_is_from": "the Materials Project"}, {"formula": "(H3O)Cl", "space_group": "R3m", "share_of_atoms": 0.071, "formation_energy_eV_per_atom": -0.969, "structure_is_from": "the Materials Project"}], "energy_above_that_mixture_meV_per_atom": 201}, "measured": ["Measured at 100 K: a = 3.948 Å, b = 10.123 Å, c = 17.255 Å and β = 91.82° (Acta Crystallographica E, 2007; COD 2213131). The relaxed volume is 4.8% smaller. In the measured cell, the relaxed fractional coordinates put every atom but H within 0.18 Å of its measured place, and every H within 0.32 Å. A measured place of H is often rough, above all where it was found with X-rays, which hardly see H and put it too near the atom that it is bonded to."], "notes_on_the_results": {"notes": ["DFT reaches this structure both by itself and after a learned potential has taken the relaxation's first steps. No distortion of lower symmetry was looked for, except any that an order of spins or orbitals brings, so the crystal may be unstable against one.", "The strongest bonds, judged by their lengths, form separate C₁₇H₁₅O₂Cl groups, and the shortest contact between those is H–H at 2.15 Å. Between atoms other than H it is C–O at 3.08 Å.", "No moments survive from a start with parallel spins.", "The band gap is direct, at Γ. The valence bands are as high at the zone-boundary point k = (0, 0, 0.5), to within 0.01 eV. Here k is in the reciprocal axes of the conventional cell."]}, "run_times": {"relaxation_and_ground_state": ["The learned potential PET-MAD, first guess at the structure, which DFT may not use (70 atoms): 46 s on 4 vCPUs (Intel Xeon).", "r²SCAN+rVV10 single point, 2 runs (70 atoms, 16 k-points, spin-polarised): 19 to 20 s each on 16 vCPUs (AMD EPYC).", "r²SCAN+rVV10 relaxation, 5 runs (70 atoms): from 14 s (16 k-points, 2 steps) to 43 s (16 k-points, 14 steps) on 16 vCPUs (AMD EPYC), summing to 2.3 min.", "r²SCAN+rVV10 single point with band energies, 2 runs (70 atoms, 16 k-points): 16 s (bands at 10 k-points) and 24 s (bands at 54 k-points) on 16 vCPUs (AMD EPYC).", "Together these used 61 vCPU-minutes."]}}